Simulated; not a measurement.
{"formula": "NdIrH6", "space_group": "R-3m", "property": "orbital make-up of the electronic states", "method": {"name": "r²SCAN, with Löwdin's projections of the states", "program": "our DFT code", "known_error": "In our tests on 61 crystals, our DFT code and VASP agreed within 0.05 eV on a centre and 1 point on a share nine times in ten, but another choice of orbitals often changes a share by 10 to 60% of itself, and typically moves a centre by 0.1 eV, or by 0.3 for an early metal's d and 0.7 for a metal's p."}, "notes": ["Our DFT code projects the states on free atoms' orbitals, made orthogonal by Löwdin's method, and our own script averages over energy, so counts and shares are approximate.", "A shell's centre is the mean energy of the middle 80% of its filled states, over all its element's atoms, and its marks are the means around their 10% and 90% points. Its count includes its share of the bonds, so a formally empty shell has one too.", "Energies are from the valence-band top, and states are counted down to −12 eV, or −17 for Nd 5d. A shell may have gaps between its marks, so its centre is a mean and needn't be a level. Weight in a distant band can pull a mark far out, and the centre too.", "The shares of the highest filled and the lowest empty state are means over any states that are degenerate with them. Those within 0.3 eV can differ, since a flatter band nearby can outweigh that state.", "The rest of the states lies in shells that aren't named, such as most elements' outer s, or in no orbital, as between the atoms. Most metals' empty p shells aren't projected on, so their neighbours' counts and shares take in part of that weight.", "The d shell of Nd is wide enough to take in part of the neighbours' states, so its weight in the filled states can be too high.", "These states are calculated without spin–orbit coupling, which would split Ir 5d.", "The remaining notes are on the crystal's structure and ground state.", "Nd is calculated as trivalent, with its 4f electrons held in the core, so their moment and levels are left out. Its PAW file is pslibrary's, regenerated with an added f projector that was set by agreement with VASP.", "The gap in r²SCAN is usually too narrow, but the 4f levels that are left out, above all Pr's and Tb's, can really lie inside a wide gap, and make the real one narrower still.", "With spin–orbit coupling a gap in r²SCAN is usually too narrow, so it needn't be nearer the real one than the gap without.", "The ground state's values with spin–orbit coupling are our DFT code's without it, plus the changes that VASP finds in r²SCAN, since our DFT code can't add it with our PAW files that hold 4f electrons in the core."], "caution": "The crystal's structure or ground state is in some doubt; see the notes after the results.", "structure": {"cell": {"a": 4.585, "c": 11.847}, "sites": [["Nd", "3a", 0, 0, 0], ["Ir", "3b", 0, 0, 0.5], ["H", "18h", 0.1596, 0.8404, 0.2431]], "relaxed_in": "r²SCAN", "starting_structure": "a calculated one from the Alexandria database"}, "values": {"filled_shells": {"Nd 5d": {"electrons_per_atom": 1.7, "centre_eV": -2.96, "lower_mark_eV": -6.0, "upper_mark_eV": -1.3}, "Ir 5d": {"electrons_per_atom": 8.0, "centre_eV": -2.25, "lower_mark_eV": -5.5, "upper_mark_eV": -0.9}, "H 1s": {"electrons_per_atom": 1.2, "centre_eV": -3.56, "lower_mark_eV": -6.5, "upper_mark_eV": -1.0}}, "shares_within_0.3_eV_of_the_valence_band_top_percent": {"H 1s": 85, "Ir 5d": 8, "Nd 5d": 3, "the rest": 4}, "shares_within_0.3_eV_of_the_conduction_band_bottom_percent": {"Nd 5d": 49, "Ir 5d": 37, "H 1s": 11, "the rest": 2}, "shares_of_the_highest_filled_state_percent": {"H 1s": 96, "the rest": 4}, "shares_of_the_lowest_empty_state_percent": {"Nd 5d": 47, "Ir 5d": 41, "H 1s": 10, "the rest": 2}}, "ground_state": {"method": "r²SCAN", "program": "our DFT code", "energy_above_hull_meV_per_atom": 0, "magnetic_order_without_4f_moments": "none"}, "notes_on_the_results": {"notes": ["The remaining notes are on the crystal's structure and ground state.", "The ground state's band edges weren't searched for again with spin–orbit coupling, so its gap with that may be too wide."]}, "run_times": {"this_property": ["Our DFT code, r²SCAN single point with density of states (8 atoms, 7×7×7 k-mesh, 15×15×15 k-mesh for the density of states): 8 s on 16 vCPUs (Intel Xeon)."]}}